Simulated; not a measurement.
{"formula": "Na3TlY2O6", "space_group": "C2/m", "property": "band gap", "method": {"name": "HSE06, without phonons or spin–orbit coupling, but for the values that name the coupling", "program": "dft", "known_error": "In our tests on 150 semiconductors to which it gave 1 to 4 eV, HSE06 missed the measured gap by 0.3 eV on average, and was up to about 1 eV too narrow in ionic ones."}, "notes": ["The change that spin–orbit coupling makes to the gap is from HSE06 made self-consistent with it.", "Coordinates of k are in the reciprocal axes of the conventional cell."], "structure": {"cell": {"a": 5.854, "b": 10.132, "c": 5.867, "beta": 109.41}, "sites": [["Na", "2a", 0, 0, 0], ["Na", "4g", 0, 0.3383, 0], ["Tl", "2d", 0, 0.5, 0.5], ["Y", "4h", 0, 0.1669, 0.5], ["O", "4i", 0.2337, 0, 0.7204], ["O", "8j", 0.2428, 0.3305, 0.7198]], "relaxed_in": "r²SCAN", "starting_structure": "a calculated one from the Alexandria database"}, "values": {"band_gap_eV": 3.37, "gap_type": "indirect", "valence_top_at": "zone-boundary point k = (0, 1, 0)", "conduction_bottom_at": "Γ", "least_direct_gap_eV": 3.49, "least_direct_gap_at": "Γ", "band_gap_with_spin_orbit_eV": 3.36, "least_direct_gap_with_spin_orbit_eV": 3.48}, "ground_state": {"method": "r²SCAN", "program": "dft", "energy_above_hull_meV_per_atom": 26, "band_gap_eV": 2.5, "band_gap_with_spin_orbit_eV": 2.5, "magnetic_order": "none"}, "run_times": {"this_property": ["HSE06 single point with band energies, 2 runs (12 atoms): 9 s (3×3×3 k-mesh, bands at 1 k-point) and 17 s (63 k-points, bands at 6 k-points) on 16 vCPUs (Intel Xeon).", "HSE06+SOC single point with band energies (12 atoms, 3×3×3 k-mesh, bands at 1 k-point): 65 s on 16 vCPUs (Intel Xeon).", "Together these used 24 vCPU-minutes."]}}